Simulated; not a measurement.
{"formula": "Mg2CoH5", "space_group": "P4/nmm", "property": "relaxed structure and formation energy", "method": {"name": "r²SCAN", "program": "dft", "known_error": "On compounds other than oxides and halides in our tests, it missed measured formation enthalpies by 0.06 eV per atom and volumes by 1.6% on average. Its competing phases and elements may have used one too. Put on one zero, their energies agreed within 0.13 meV per atom in nine of ten, but about one magnetic run in fifty ended in another state."}, "notes": ["A learned potential took the relaxation's first steps, and DFT finished it. No distortion of lower symmetry was looked for, except any that an order of spins or orbitals brings, so the crystal may be unstable against one.", "The hull is built from a list of measured and predicted phases of these elements, in the same method. Most of those were relaxed by a learned potential and then loosely by DFT, which in a few left the potential's cell as it was.", "In our tests the cohesive energies of 22 transition metals missed by 0.4 eV per atom on average, and a compound carries its elements' errors in proportion.", "The formation energy leaves out zero-point energy, which matters with so much hydrogen.", "A label such as Mg1 counts that element's sites, in the structure's order.", "Our list of phases has no other structure of this formula, so none was compared."], "caution": "Some of these results are doubtful; see the notes after them.", "structure": {"origin_choice": 2, "cell": {"a": 4.415, "c": 6.542}, "sites": [["Mg", "2a", 0.75, 0.25, 0], ["Mg", "2b", 0.75, 0.25, 0.5], ["Co", "2c", 0.25, 0.25, 0.2422], ["H", "2c", 0.25, 0.25, 0.0062], ["H", "8j", 0.0092, 0.0092, 0.2704]], "relaxed_in": "r²SCAN", "before_relaxation": {"source": "a calculated one from the Materials Project", "space_group": "P4/nmm", "origin_choice": 2, "cell": {"a": 4.411, "c": 6.533}, "sites": [["Mg", "2a", 0.75, 0.25, 0], ["Mg", "2b", 0.75, 0.25, 0.5], ["Co", "2c", 0.25, 0.25, 0.2423], ["H", "2c", 0.25, 0.25, 0.0056], ["H", "8j", 0.0089, 0.0089, 0.2705]]}}, "values": {"formation_energy_eV_per_atom": -0.299, "energy_above_hull_meV_per_atom": 0, "cohesive_energy_eV_per_atom": 2.78, "band_gap_eV": 0.39, "gap_is_direct": false, "least_direct_gap_eV": 1.57, "density_g_per_cm3": 2.93, "volume_Å3_per_atom": 7.97, "magnetic_order": "none", "dimensions_of_bonding": 3, "is_polar": false, "nearest_neighbours_Å": {"Co–H": 1.51, "Mg–H": 2.17}, "neighbours": {"Mg1": "12 H (4 at 2.21 and 8 at 2.36 Å) [MgH₁₂ cuboctahedron]", "Mg2": "8 H at 2.17 Å [distorted MgH₈ cube]", "Co": "5 H (4 at 1.51 and 1 at 1.54 Å) [CoH₅ square pyramid]", "H1": "1 Co at 1.54 Å and 4 Mg at 2.21 Å", "H2": "1 Co at 1.51 Å and 4 Mg (2 at 2.17 and 2 at 2.36 Å)"}, "shortest_distances_of_other_pairs_Å": {"Mg–Co": 2.72, "Mg–Mg": 3.12}, "lowest_mixture_of_other_formulas": [{"formula": "MgH2", "space_group": "P4_2/mnm", "share_of_atoms": 0.562, "formation_energy_eV_per_atom": -0.265, "structure_is_from": "the Materials Project"}, {"formula": "Mg3Co2H12", "space_group": "P-4m2", "share_of_atoms": 0.354, "formation_energy_eV_per_atom": -0.256, "structure_is_from": "our own calculations"}, {"formula": "Co", "share_of_atoms": 0.083}], "energy_above_that_mixture_meV_per_atom": -59}, "measured": ["Measured: band gap 2.0 eV (empty Mg p-states to valence band edge, X-ray absorption and emission).", "Measured: density 2.882 g/cm³.", "Measured: density 2.82 g/cm³.", "Measured: formation enthalpy -215 kJ/mol."], "notes_on_the_results": {"notes": ["With a gap as narrow as this crystal's, r²SCAN can put the wrong valley lowest, as it does in Ge.", "Through its 12 H, Mg1 shares faces with 6 Mg and 4 Co, and corners with 12 Mg. Through its 8 H, Mg2 shares faces with 2 Mg, edges with 4 Mg and 4 Co, and corners with 8 Mg. Through its 5 H, Co shares faces with 4 Mg, and edges with 4 Mg.", "The formation energy is relative to hcp Mg, ferromagnetic fcc Co (lower in r²SCAN than its usual form) and H₂ molecules.", "The relaxed crystal is itself among the listed phases, one from the Materials Project, and the Materials Project or the COD lists a sample in its space group.", "No moments survive from a start with parallel spins.", "The band gap is indirect, from Γ to M. The least direct gap lies at a point near k = (0.37, 0.37, 0). Here k is in the reciprocal axes of the conventional cell.", "In r²SCAN, a gap as narrow as this crystal's is often half the real one, or less."]}, "run_times": {"relaxation_and_ground_state": ["r²SCAN single point, 3 runs (16 atoms): from 6 s (72 k-points, spin-polarised) to 7 s (294 k-points) on 4 vCPUs (AMD EPYC), summing to 20 s.", "r²SCAN relaxation (16 atoms, 150 k-points, 5 steps): 9 s on 4 vCPUs (AMD EPYC).", "r²SCAN single point with band energies (16 atoms, 245 k-points, bands at 101 k-points): 5 s on 16 vCPUs (AMD EPYC).", "r²SCAN single point with band energies (16 atoms, 245 k-points, bands at 13 k-points): 7 s on 4 vCPUs (AMD EPYC).", "Together these used 3.7 vCPU-minutes."]}}